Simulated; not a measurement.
{"formula": "NiRhAs", "space_group": "Pnma", "property": "electric field gradients and quadrupole couplings", "method": {"name": "r²SCAN", "program": "our DFT code", "known_error": "In our tests on 74 crystals, 83 quadrupole couplings of various elements lay typically 10% from the measured ones, and within 25% four times in five, though small ones can be far off."}, "notes": ["The gradients are for atoms at rest. Vzz is the tensor's principal value of largest size. A coupling is the size of eQVzz/h, for the isotope's tabulated quadrupole moment Q (Stone, IAEA, INDC(NDS)-0833, 2021).", "The gradient at Ni is less sure than the known error says. In our repeats of gradients over 0.3 × 10²¹ V/m² that passed our other checks, our DFT code's and VASP's sizes differed by over a quarter at 17 of 48 sites of Ni and 12 of 44 of Ir, against 4% of all others."], "caution": "Some of these results are doubtful; see the notes after them.", "structure": {"cell": {"a": 6.134, "b": 3.641, "c": 7.01}, "sites": [["Ni", "4c", 0.1307, 0.25, 0.0635], ["Rh", "4c", 0.0405, 0.25, 0.6634], ["As", "4c", 0.2566, 0.25, 0.37]], "relaxed_in": "r²SCAN", "starting_structure": "a calculated one from the Alexandria database"}, "values": {"sites": {"Ni": {"Vzz_1e21_V_per_m2": 1.02, "asymmetry": 0.02, "isotope": "61Ni", "quadrupole_coupling_size_MHz": 3.98, "highest_NQR_line_MHz": 1.99}, "Rh": {"Vzz_1e21_V_per_m2": -2.26, "asymmetry": 0.24}, "As": {"Vzz_1e21_V_per_m2": -2.75, "asymmetry": 0.4, "Vzz_axis": "towards a neighbouring Ni", "isotope": "75As", "quadrupole_coupling_size_MHz": 20.6, "highest_NQR_line_MHz": 10.6}}}, "ground_state": {"method": "r²SCAN", "program": "our DFT code", "energy_above_hull_meV_per_atom": 32, "magnetic_order": "none"}, "notes_on_the_results": {"notes": ["By Löwdin's projections, As's p orbital along the axis of Vzz holds 1.23 electrons, and the two across it 1.21 each on average. These counts move charge from anions to cations, so they compare only between sites with like neighbours, and to about 0.03 electron. In our tests an imbalance of under 0.2 electron followed the gradient poorly.", "At Ni and Rh, a coarser mesh of k-points may change the gradient by up to a quarter, or by 0.04 × 10²¹ V/m² where it is small.", "The remaining notes are on the crystal's structure and ground state.", "The crystal lies 32 meV per atom above another structure of this formula, a measured one (COD 9015763) in space group P4/nmm."]}, "run_times": {"this_property": ["Our DFT code, r²SCAN single point with electric field gradients, 2 runs (12 atoms): 22 s (588 k-points) and 37 s (1,232 k-points) on 16 vCPUs (Intel Xeon).", "Our DFT code, r²SCAN single point (12 atoms, 588 k-points): 23 s on 16 vCPUs (Intel Xeon).", "Together these used 22 vCPU-minutes."]}}